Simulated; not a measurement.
{"formula": "Sc2Ni2Zn3", "space_group": "C2/m", "property": "orbital make-up of the electronic states", "method": {"name": "r²SCAN, with Löwdin's projections of the states", "program": "our DFT code", "known_error": "In our tests on 61 crystals, our DFT code and VASP agreed within 0.05 eV on a centre and 1 point on a share nine times in ten, but another choice of orbitals often changes a share by 10 to 60% of itself, and typically moves a centre by 0.1 eV, or by 0.3 for an early metal's d and 0.7 for a metal's p."}, "notes": ["Our DFT code projects the states on free atoms' orbitals, made orthogonal by Löwdin's method, and our own script averages over energy, so counts and shares are approximate.", "A shell's centre is the mean energy of the middle 80% of its filled states, over all its element's atoms, and its marks are the means around their 10% and 90% points. Its count includes its share of the bonds, so a formally empty shell has one too.", "In our tests against measurement (in arXiv:1505.05245 and arXiv:2007.11150), r²SCAN put the d states of Zn and Cd 1.6 to 3.2 eV too high.", "Energies are from the Fermi level, and states are counted down to −12 eV, or −17 for Sc 3d and Zn 3d. A shell may have gaps between its marks, so its centre is a mean and needn't be a level. Weight in a distant band can pull a mark far out, and the centre too.", "Densities of states are of both spins, and are converged to about 5%, except beside narrow peaks and in dips. Those at the Fermi level are averaged over about 0.1 eV, so beside a steep edge they take in its tail.", "The rest of the states lies in shells that aren't named, such as most elements' outer s, or in no orbital, as between the atoms. Most metals' empty p shells aren't projected on, so their neighbours' counts and shares take in part of that weight.", "The d shell of Sc is wide enough to take in part of the neighbours' states, so its weight in the filled states and at the Fermi level can be too high."], "structure": {"cell": {"a": 8.818, "b": 3.991, "c": 6.484, "beta": 111.96}, "sites": [["Sc", "4i", 0.3578, 0, 0.2242], ["Ni", "4i", 0.3589, 0, 0.8086], ["Zn", "2a", 0, 0, 0], ["Zn", "4i", 0.1312, 0, 0.4425]], "relaxed_in": "r²SCAN", "starting_structure": "a guess, made by putting other elements into another crystal's structure, and relaxing or resizing it with learned potentials"}, "values": {"filled_shells": {"Sc 3d": {"electrons_per_atom": 2.1, "centre_eV": -2.02, "lower_mark_eV": -5.3, "upper_mark_eV": -0.3}, "Ni 3d": {"electrons_per_atom": 9.0, "centre_eV": -2.04, "lower_mark_eV": -3.0, "upper_mark_eV": -1.2}, "Zn 3d": {"electrons_per_atom": 9.9, "centre_eV": -7.41, "lower_mark_eV": -7.8, "upper_mark_eV": -7.0}}, "states_at_the_fermi_level_per_eV_per_atom": 0.51, "mean_states_per_eV_per_atom_in_ranges_from_the_fermi_level": {"−1.5 to 0 eV": 0.62, "−0.3 to 0 eV": 0.5, "0 to 0.3 eV": 0.54, "0 to 1.5 eV": 0.56}, "shares_at_the_fermi_level_percent": {"Sc 3d": 43, "Ni 3d": 18, "Zn 3d": 1, "the rest": 38}, "states_at_the_fermi_level_per_eV_per_atom_of_its_element": {"Sc 3d": 0.77, "Ni 3d": 0.32, "Zn 3d": 0.013}}, "ground_state": {"method": "r²SCAN", "program": "our DFT code", "energy_above_hull_meV_per_atom": 0, "magnetic_order": "none"}, "notes_on_the_results": {"notes": ["Within 1.5 eV of the Fermi level the density of states, per eV and atom and averaged over about 0.1 eV, is highest (1.06) at the lower end of that range. Within 1.5 eV of the Fermi level it is lowest (0.45) at +1.30 eV."]}, "run_times": {"this_property": ["Our DFT code, r²SCAN single point with density of states (7 atoms, 600 k-points, 3,564-point k-mesh for the density of states): 36 s on 16 vCPUs (AMD EPYC)."]}}